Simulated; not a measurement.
{"series": "cyclo[C(CHCH3)CHCHCHCHCH]*, on the clean faces of conductors", "what_changes": "the face", "about": "These values are gathered from the members' own records, and the series may have further members that aren't given here. A pair of members is compared in the methods that have both. The methods disagree on it if two put it in opposite orders, each by more than any stated margin, and it's otherwise too close to tell if one is within that margin. Signs are counted likewise. A percentage is null where the mean size is within the margin. Agreement between methods doesn't show that they're right.", "quantities": [{"quantity": "the energy of 8 CH4(g) → cyclo[C(CHCH3)CHCHCHCHCH]* + 11.5 H2(g), in eV", "methods_and_checks": ["Plane-wave PAW DFT. rev-vdW-DF2 made the structures and vibrations, from starts that learned potentials proposed, and r²SCAN+rVV10, optB88-vdW and RPBE are single points on those structures. optB88-vdW is close kin to rev-vdW-DF2, so their agreement shows little, and RPBE has no dispersion, so it binds large fragments too weakly. A star marks what is adsorbed. Each fragment is alone in its cell on a clean face, where a film that grows is crowded and rough. Energies are electronic, with no zero-point energy unless they say so. Against 9 binding energies of H, O and small molecules on Ru, Rh and Ir, derived from measurements, the mean absolute error was 0.33 eV (29% of the mean size) in rev-vdW-DF2, 0.49 (43%) in r²SCAN+rVV10, 0.33 (29%) in optB88-vdW and 0.29 (25%) in RPBE. In rev-vdW-DF2, all of them were too strong. RPBE's error is mostly that of NH₃ and two alkanes, which it binds too weakly or not at all. In rev-vdW-DF2, 7 differences between them of over 0.2 eV (0.61 on average) were 25% off, and 100% had the right sign. So rev-vdW-DF2 missed our pass mark (0.2 eV and 25%, with differences under 50% off and 85% right in sign). Trends between faces are barely tested. No measured case had a halogen, a precursor or a large ligand, or was on Mo or a compound."], "members": [{"member": "Mo(110)", "rev-vdW-DF2": 4.85, "r²SCAN+rVV10": 5.59, "optB88-vdW": 5.03, "RPBE": 7.95}, {"member": "Mo(111)", "rev-vdW-DF2": 5.49, "r²SCAN+rVV10": 6.26, "optB88-vdW": 5.51, "RPBE": 8.36}, {"member": "Mo(321)", "rev-vdW-DF2": 4.71, "r²SCAN+rVV10": 5.39, "optB88-vdW": 4.83, "RPBE": 7.53}, {"member": "Ru(0001)", "rev-vdW-DF2": 4.89, "r²SCAN+rVV10": 5.54, "optB88-vdW": 5.05, "RPBE": 8.13}, {"member": "Ru(10-11)", "rev-vdW-DF2": 4.74, "r²SCAN+rVV10": 5.42, "optB88-vdW": 4.84, "RPBE": 7.9}], "agreement": {"margin": 0.05, "all methods but RPBE": {"on_each_member's_sign": {"agree": 5, "disagree": 0}, "on_each_pair's_order": {"agree": 8, "disagree": 0, "too_close_to_tell": 2}}, "all methods": {"on_each_member's_sign": {"agree": 5, "disagree": 0}, "on_each_pair's_order": {"agree": 7, "disagree": 0, "too_close_to_tell": 3}}, "r²SCAN+rVV10 against rev-vdW-DF2": {"on_each_member's_sign": {"agree": 5, "disagree": 0}, "on_each_pair's_order": {"agree": 8, "disagree": 0, "too_close_to_tell": 2}, "mean_difference": 0.704, "mean_absolute_difference_as_percent_of_the_mean_size": 14.3, "mean_absolute_difference_in_changes_between_members_as_percent_of_their_mean_size": 17.5}, "optB88-vdW against rev-vdW-DF2": {"on_each_member's_sign": {"agree": 5, "disagree": 0}, "on_each_pair's_order": {"agree": 8, "disagree": 0, "too_close_to_tell": 2}, "mean_difference": 0.116, "mean_absolute_difference_as_percent_of_the_mean_size": 2.4, "mean_absolute_difference_in_changes_between_members_as_percent_of_their_mean_size": 22.2}, "RPBE against rev-vdW-DF2": {"on_each_member's_sign": {"agree": 5, "disagree": 0}, "on_each_pair's_order": {"agree": 7, "disagree": 0, "too_close_to_tell": 3}, "mean_difference": 3.04, "mean_absolute_difference_as_percent_of_the_mean_size": 61.5, "mean_absolute_difference_in_changes_between_members_as_percent_of_their_mean_size": 66.1}}}]}